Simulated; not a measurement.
{"property": "adsorption energy", "adsorbate": "PH3", "adsorbate_name": "phosphine", "adsorbate_formula": "H3P", "surface": "bare Ru(10-10)", "series": ["Adsorption of the hydrides of Si, P, S and Cl on bare Ru(10-10), changing the element"], "definition": "The energy of the slab with one adsorbate, less those of the relaxed clean slab and the free adsorbate, so that a negative one means binding. It has no zero-point, thermal or spin–orbit term.", "method": "Plane-wave PAW DFT, with a dipole correction and Gaussian smearing of 0.2 eV, extrapolated to none. r²SCAN+rVV10 relaxed the slabs at a cutoff of 570 eV with a Γ-centred 3×3 mesh. rev-vdW-DF2, vdW-DF2 and RPBE each relaxed the lowest structure and its references again, with no search of its own (so a looser form may be lower in it) and with the slab scaled to its own lattice, at 510 eV (570 for vdW-DF2). The free adsorbate is in a box, at Γ with 0.01 eV of smearing. The DFT code's cutoffs are the middle of a smooth edge, and its single points have its search for lower electronic states. The slab's runs have no spin, though r²SCAN+rVV10 would lower the clean one's free energy at this smearing by 0.22 eV by making it magnetic, which is probably an artefact.", "slab": "The slab was cut from the bulk crystal, with 8 atomic layers. The lowest 4 are held at the bulk's places. Its cell has 64 Ru, and one adsorbate on one side, which is 1.09 per nm².", "search": "The learned potential PET-MAD with D3 and another learned potential proposed poses from 208 starts and 48 further moves. DFT took a few steps in 13 trials, and went on to relax 7. The search was for the whole molecule, and didn't look for its reactions, whose products may lie much lower. Starts were put in contact, so a barrier may lie between the gas and a structure here.", "known_errors": "Against 16 measured energies of NH₃ and small organic molecules on Cu, Ag, Au and Pt, r²SCAN+rVV10 failed our check. It missed them by 0.22 eV on average (31% of their mean), always binding too strongly, and changes between like cases by 0.22 eV (42%). The other methods' errors in the energies were 11% in rev-vdW-DF2, 34% in vdW-DF2 and 55% in RPBE (4 cases). None of those adsorbates had P. Against the RPA on its own structures, on Cu, Ru, Mo and TiN, r²SCAN+rVV10 bound molecules more strongly by 0.42 eV on average (44%, in 38 cases), and atoms and radicals by 0.45 eV (12%, in 17). rev-vdW-DF2 did so by 21% and 13%. In 70 random cases, two searches that were at least as thorough as this one differed by over 0.05 eV in five (by up to 1.2 eV, or about 50%), and in a sixth only one of them found a minimum with the molecule whole. So a lower structure is missed in a few per cent or more. In 25 cases, 1.3 to 2 times the area moved the energy by 0.02 eV on average (1%), and 0.19 at most. On ten metallic faces two more held layers moved CO's and O's energies by 0.06 eV on average (2%), and by 0.13 at most.", "lower_product_from_another_start": {"about": "So in r²SCAN+rVV10 the whole adsorbate is at best metastable. The barrier to this wasn't calculated and may be high, and other products may lie lower.", "binding": "It is split into HP (bonded to the surface's Ru) and 2 × H (bonded to the surface's Ru). Within the adsorbate 2 P–H bonds opened.", "energy_from_the_same_zero_eV": {"r²SCAN+rVV10": -4.07, "rev-vdW-DF2": -3.69, "vdW-DF2": -2.27, "RPBE": -2.92}}, "log10_of_the_desorption_rate_per_s": {"about": "Only an estimate, which takes the binding energy for the barrier. Its prefactor of 1e15 per second is assumed, and could be off by two or three powers of ten. Each 0.1 eV of error in the energy is about another, and r²SCAN+rVV10 mostly binds too strongly, so the true rate is probably higher, and may lie outside the range. A reaction may come first.", "150 °C": {"r²SCAN+rVV10": -8, "range_over_the_functionals": [-8, 1]}, "300 °C": {"r²SCAN+rVV10": -2, "range_over_the_functionals": [-2, 4]}}, "in_r²SCAN+rVV10": {"geometry": {"about": "A bond here is a distance within 0.4 Å of the sum of two covalent radii, or 0.3 Å with H.", "binding": "Its P is bonded to 1 Ru of the surface.", "bonds_to_the_surface": {"adsorbate P (which had bonds to 3 H) to surface Ru": {"ang": [2.27], "bond_index_ICOBI": [0.63]}}, "height_of_its_lowest_P_over_the_outermost_Ru_ang": 2.3, "its_most_changed_bonds_free_and_adsorbed_ang": {"P–H": [[1.419, 1.415], [1.419, 1.416], [1.419, 1.417]]}, "angles_free_and_adsorbed_deg": {"at its bonded P": [[92.8, 92.8, 92.8], [96.9, 97.3, 97.9]]}, "largest_move_in_the_slab_but_for_H_ang": {"Ru": 0.04}, "shortest_distance_to_its_periodic_images_ang": 7.99}, "parts_of_the_energy_eV": {"straining_the_slab": 0.03, "straining_the_adsorbate": 0.04, "joining_the_two_in_those_shapes": -1.99}, "rVV10's_term_within_the_whole_eV": -0.24, "bader_charges_e": {"net_on_the_adsorbate's_atoms": 0.14, "at_its_closest_bonds_before_and_after": {"adsorbate P (which had bonds to 3 H)": [1.52, 1.69], "surface Ru": [-0.06, -0.08]}}, "dipole_of_the_free_adsorbate_debye": 0.64, "work_function_clean_and_covered_eV": [4.83, 4.26], "d_band_centre_of_the_clean_site_from_the_fermi_level_eV": {"Ru": -1.62}, "vibrations": {"about": "Harmonic and unscaled. The slab is fixed but for atoms bonded to the adsorbate (unless 6.5 or more times as heavy as their partner), so some modes are partly the slab's. The zero-point change is with all of it fixed. The adsorbed list has only modes with over 12% of their kinetic energy on the adsorbate. Modes against the surface are rough, and those under 100 cm⁻¹ aren't listed.", "free_per_cm": [2404, 2403, 2392, 1132, 1132, 1000], "adsorbed_per_cm": [2391, 2381, 2369, 1102, 1101, 1013, 520, 513, 348, 144], "change_of_zero_point_energy_on_adsorption_eV": 0.08}, "structure": {"about": "In Å, from the slab's nearest atom, with z along the outward normal.", "cell_ang": [[10.788, 0.0, 0.0], [-5.394, 8.504, 0.0], [0.0, 0.0, 25.0]], "adsorbate": ["P -0.08 -0.02 2.27", "H 0.78 -0.87 3.00", "H 0.18 1.18 2.99", "H -1.27 -0.37 2.94"], "nearest_atoms_of_the_slab": ["Ru 0.00 0.00 0.00", "Ru -2.70 0.00 -0.04", "Ru 2.71 0.00 -0.04", "Ru -1.35 -2.13 -0.71", "Ru -1.35 2.13 -0.71", "Ru 1.36 -2.13 -0.71", "Ru 1.36 2.13 -0.71", "Ru 0.00 4.25 -0.04", "Ru 0.00 -4.25 -0.04", "Ru -1.36 0.00 -2.27"]}}, "as_the_other_functionals_relaxed_it": {"rev-vdW-DF2": {"lattice_longer_by_percent": 0.5, "bond_from_its_P_to_Ru_ang": 2.29}, "vdW-DF2": {"lattice_longer_by_percent": 3.6, "bond_from_its_P_to_Ru_ang": 2.36}, "RPBE": {"lattice_longer_by_percent": 1.4, "bond_from_its_P_to_Ru_ang": 2.31}}, "orbital_levels_from_the_vacuum_eV": {"about": "An empty level within 1.2 eV of the vacuum is left out.", "r²SCAN+rVV10": {"free_adsorbate": {"highest_filled": -6.95}}}, "runs_below": "They are those on the slab with its adsorbate, and any that ran out of memory. The references' had like inputs, and are left out with their warnings. The first steps were stopped after six on purpose, which the DFT code can call a failure.", "run_times": ["relaxations with a learned potential, and not DFT (68 atoms): 27 s on one shared H100.", "search for poses with the learned potential PET-MAD-S 1.6.0 and D3 (68 atoms): 564 s on 16 vCPUs (Intel Xeon).", "r²SCAN+rVV10 first steps from several poses in the DFT code, 4 runs (68 atoms): 529 to 3,927 s each on 8 vCPUs (AMD EPYC, Intel Xeon).", "r²SCAN+rVV10 relaxation, 5 runs (68 atoms): 112 to 696 s each on 8 vCPUs (AMD EPYC, Intel Xeon).", "r²SCAN+rVV10 forces at displaced structures, for vibrations, in the DFT code (68 atoms): 5,679 s on 8 vCPUs (Intel Xeon).", "r²SCAN+rVV10 single point, 3 runs (68 atoms): 651 to 949 s each on 8 vCPUs (Intel Xeon).", "rev-vdW-DF2 relaxation, 2 runs (68 atoms): 351 to 800 s each on 8 vCPUs (Intel Xeon).", "rev-vdW-DF2 single point, 2 runs (68 atoms): 130 to 157 s each on 8 vCPUs (Intel Xeon).", "vdW-DF2 relaxation, 2 runs (68 atoms): 474 to 535 s each on 8 vCPUs (Intel Xeon).", "vdW-DF2 single point, 2 runs (68 atoms): 205 to 211 s each on 8 vCPUs (Intel Xeon).", "RPBE relaxation, 2 runs (68 atoms): 297 to 368 s each on 8 vCPUs (Intel Xeon).", "RPBE single point, 2 runs (68 atoms): 118 to 131 s each on 8 vCPUs (Intel Xeon)."]}